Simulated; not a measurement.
{"formula": "Sr6PdAu", "space_group": "R-3", "property": "electric field gradients and quadrupole couplings", "method": {"name": "r²SCAN", "program": "our DFT code", "known_error": "These runs use our DFT code's usual PAW data, as the ground state did."}, "notes": ["The gradients are for atoms at rest. Vzz is the tensor's principal value of largest size. A coupling is the size of eQVzz/h, for the isotope's tabulated quadrupole moment Q (Stone, IAEA, INDC(NDS)-0833, 2021).", "Spin–orbit coupling is left out, which can move the gradients at and beside Au. In our tests it moved some heavy elements' by next to nothing, and Bi's in Bi₂Se₃ by over half.", "The gradients are those of the magnetic state, whose order, uneven filling of the orbitals or slight distortion can give a site a gradient or an asymmetry that the structure's symmetry forbids. Where it makes a site's atoms differ, the largest is given. An NQR line leaves out the hyperfine field of that order, which would split it."], "caution": "Some of these results are doubtful; see the notes after them.", "values": {"sites": {"Sr": {"Vzz_1e21_V_per_m2": -5.74, "asymmetry": 0.27, "isotope": "87Sr", "quadrupole_coupling_size_MHz": 42.3, "highest_NQR_line_MHz": 7.01}, "Pd": {"Vzz_1e21_V_per_m2": 1.47, "asymmetry": 0.0, "isotope": "105Pd", "quadrupole_coupling_size_MHz": 23.5, "highest_NQR_line_MHz": 7.06}, "Au": {"Vzz_1e21_V_per_m2": 3.36, "asymmetry": 0.0, "Vzz_axis": "along c", "isotope": "197Au", "quadrupole_coupling_size_MHz": 44.4, "highest_NQR_line_MHz": 22.2}}}, "structure": {"cell": {"a": 7.555, "c": 21.745}, "sites": [["Sr", "18f", 0.0055, 0.3286, 0.0821], ["Pd", "3a", 0, 0, 0], ["Au", "3b", 0, 0, 0.5]], "relaxed_in": "r²SCAN", "starting_structure": "a calculated one from the Alexandria database"}, "ground_state": {"method": "r²SCAN", "program": "our DFT code", "energy_above_hull_meV_per_atom": 4, "magnetic_order": "ferromagnetic", "kind_of_order_is_decided_in_this_method": false}, "notes_on_the_results": {"notes": ["The gradient at Pd is what is left of large parts that cancel. In our repeats of gradients over 0.3 × 10²¹ V/m² that passed our other checks, our DFT code's and VASP's sizes differed by over a quarter at 3 of 36 sites of Pd.", "The gradient at Au is less sure than the known error says. Those of linear gold(I) were 11 to 38% too small, and those of square-planar gold(III) up to 1.9 mm/s off, most of all where the measured one is near zero.", "At Sr and Pd, a coarser mesh of k-points may change the gradient by up to a quarter, or by 0.04 × 10²¹ V/m² where it is small.", "The remaining notes are on the crystal's structure and ground state.", "The magnetic order is undecided, since no order with opposed spins was tried. DFT often gives a metal weak moments that the real one lacks, so this one's may not be real."]}, "run_times": {"this_property": ["Our DFT code, r²SCAN single point with electric field gradients (8 atoms, 11×11×11 k-mesh, spin-polarised): 5.8 min on 16 vCPUs (Intel Xeon).", "Our DFT code, r²SCAN single point with electric field gradients on a coarser k-mesh as a check (8 atoms, 648 k-points, spin-polarised): 2.8 min on 16 vCPUs (Intel Xeon).", "Together these used 2.3 vCPU-hours."]}}